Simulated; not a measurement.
{"formula": "InCrVF6", "space_group": "P312", "property": "magnetocrystalline anisotropy and orbital moments", "method": {"name": "r²SCAN with spin–orbit coupling, in the projected form, by second variation", "program": "dft", "known_error": "On insulators with first-row d³ or high-spin d⁵ ions in our tests, it missed the measured anisotropy by up to 0.35 meV per magnetic atom. On eight of those in the DFT code, second variation missed by up to 0.13 meV, which was half of that crystal's measured value, and gave the wrong sign for one with a tiny anisotropy. r²SCAN has no unique form for spins that can tilt. On 60 random magnets with small cells, in the DFT code but with older PAW data and coarser k-meshes, the spin–orbit part in its multicollinear form, which we trust less, differed from the projected form's by a median of 21%, and had the other sign for 6. In the projected form, second variation came within 10% of self-consistent runs for 56 of the 58 of those that had both."}, "notes": ["These values belong to the calculated collinear order, which may well not be the real one, and another order would have others.", "The anisotropy is for 0 K, and includes the dipolar energy. We haven't tested the orbital moments against measurements.", "The remaining notes are on the crystal's structure and ground state.", "In our tests on five chlorides and bromides, the gap in r²SCAN with a U was up to 1.5 eV too narrow. We have tested no fluoride, whose gap may be several eV too narrow.", "r²SCAN+U can choose the wrong magnetic order, or give one to a crystal that really has none."], "caution": "Some of these results are doubtful; see the notes after them.", "values": {"anisotropy_constant_MJ_per_m3": -0.0033, "anisotropy_energy_meV_per_magnetic_atom": -0.0015, "easy_plane_at_right_angles_to": "c", "direction_is_clear_of_the_known_error": false, "spin_magnetisation_T": 0.47, "orbital_moments_μB": {"spins along c": {"Cr": -0.025, "V": -0.028}, "spins along [1 −1 0]": {"Cr": -0.025, "V": -0.026}}}, "structure": {"cell": {"a": 5.359, "c": 5.927}, "sites": [["In", "1a", 0, 0, 0], ["Cr", "1d", "1/3", "2/3", 0.5], ["V", "1f", "2/3", "1/3", 0.5], ["F", "6l", 0.0229, 0.3783, 0.3214]], "relaxed_in": "r²SCAN+U (U = 1 eV on Cr and 1 eV on V)", "starting_structure": "a calculated one from the Alexandria database"}, "ground_state": {"method": "r²SCAN+U", "program": "dft", "energy_above_hull_meV_per_atom": 43, "magnetic_order": "ferromagnetic", "kind_of_order_is_decided_in_this_method": false}, "notes_on_the_results": {"notes": ["Spin–orbit coupling is added to the collinear state by second variation. In r²SCAN the spin moments within atomic spheres are Cr 2.45, V 2.25 μB. This calculation leaves out the U, so its moments and gap differ from the ground state's. The magnetic atoms are taken to be those of Cr and V. Without spin–orbit coupling, and on a rough k-mesh, the gap is about 0.9 eV.", "The spins come out lying in the plane at right angles to c. Along c they cost 0.0015 meV per magnetic atom more, so K = −0.0033 MJ/m³, to within about 0.0002 from the k-points and their smearing. K is less than semilocal functionals usually miss by in an insulator, so which direction is easier isn't settled.", "In meV per magnetic atom, the energy along [1 −1 0] less that along c is made of +0.0361 from spin–orbit coupling in second variation and −0.0376 from the dipolar fields between the atoms (without a sample's shape). Half the change in each element's spin–orbit energy is In −0.0006, Cr +0.0138, V +0.0197, F +0.0033. That splits what two elements cause together equally between them, and would add up to the first part if second order were exact.", "Orbital moments are means over a site's atoms, projected on orthogonalised (Löwdin) atomic orbitals, in second variation, and positive where parallel to the atom's spin.", "The anisotropy field 2|K|/M would be 0.0176 T, but no field, magnetic hardness or energy product is given as a value, since K's sign isn't settled.", "The dipolar part is summed over the spin density of the run without spin–orbit coupling. It leaves out each atom's field on itself, taking an atom to be all the points that lie nearest to it. With touching spheres as the atoms, it would be −0.0324 meV per magnetic atom, in place of −0.0376.", "In its projected form, r²SCAN sees the spin density only along the direction that is being tested, so a tilt of the spins away from that direction has no exchange field.", "The finest k-mesh has 1,000 points, with a smearing of 0.05 eV. The directions are compared by their free energies at that smearing. The PAW data and the cutoff, of 627 eV, are the defaults of the DFT code.", "The remaining notes are on the crystal's structure and ground state.", "The magnetic order is undecided, since the lowest states are too close to rank with confidence.", "The gap depends on the order: in r²SCAN+U and on the same k-points, another state, with opposed spins and no net moment, has a gap that is 0.16 eV wider."]}, "run_times": {"this_property": ["r²SCAN single point, 2 runs (9 atoms, spin-polarised): 19 s (5×5×5 k-mesh) and 22 s (81 k-points) on 4 vCPUs (Intel Xeon).", "NumPy and SciPy, dipolar sum over the spin density: 8 s on 4 vCPUs (Intel Xeon).", "r²SCAN single point with force-theorem magnetic anisotropy, continued from the converged state (9 atoms, 5×5×5 k-mesh, 10×10×10 k-mesh for the non-self-consistent bands, spin-polarised): 2.2 min on 4 vCPUs (Intel Xeon).", "Together these used 12 vCPU-minutes."]}}